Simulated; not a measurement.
{"material": "amorphous As₂₈Ge₈Se₅₉S₅", "nominal_atomic_percent": {"As": 28.0, "Ge": 8.0, "S": 5.0, "Se": 59.0}, "how_its_cells_were_made": "A learned potential (a NEP) cooled 6 melts of about 100 atoms (starting temperature 1200 K) at 0.7 K/ps, under 0.3 GPa, and another, PET-MAD, annealed them. VASP, in r²SCAN+rVV10 without spin, then relaxed each glass's atoms and volume at 0 K. The melts were cooled under a load, which was chosen to bring six trial glasses near their measured densities. So fast a quench leaves more disorder than a real glass has, and the composition may really crystallise or unmix.", "cell": "Number 4 of 6. One cell's values scatter about the glass's.", "atoms_in_the_cell": {"As": 28, "Ge": 8, "S": 5, "Se": 59}, "structure": {"method": "A learned potential's quench, last relaxed in r²SCAN+rVV10 by our DFT code.", "cubic_cell_side_angstrom": 14.372, "positions_angstrom": {"As": [[8.15, 12.56, 9.14], [1.21, 11.03, 4.88], [4.11, 2.71, 4.13], [1.77, 13.98, 11.33], [12.44, 12.67, 11.65], [7.97, 6.12, 13.91], [4.15, 8.37, 10.05], [10.35, 5.08, 3.79], [0.69, 8.65, 7.7], [11.85, 8.33, 2.74], [11.05, 7.74, 8.15], [10.31, 12.58, 2.76], [6.98, 11.05, 2.78], [1.29, 7.15, 0.29], [10.54, 4.82, 10.13], [7.36, 2.61, 4.21], [8.78, 10.09, 14.26], [4.71, 8.69, 3.86], [4.63, 10.39, 7.18], [7.44, 14.01, 12.32], [4.97, 6.2, 4.0], [4.09, 4.04, 7.2], [8.45, 7.96, 11.16], [2.26, 10.1, 12.73], [6.29, 4.04, 9.74], [2.36, 12.3, 1.55], [7.61, 5.48, 6.46], [2.08, 1.12, 6.29]], "Ge": [[12.37, 10.96, 0.45], [0.55, 2.33, 9.24], [13.78, 5.63, 9.12], [9.55, 2.78, 12.2], [4.2, 14.29, 13.41], [10.21, 1.21, 4.17], [2.92, 4.61, 1.58], [11.65, 11.45, 8.52]], "S": [[2.35, 1.03, 9.61], [6.03, 1.21, 13.16], [11.51, 3.82, 12.0], [2.16, 1.56, 4.06], [10.45, 11.62, 13.91]], "Se": [[9.92, 7.1, 12.88], [10.54, 13.41, 5.01], [12.85, 1.22, 9.52], [12.6, 11.86, 2.63], [7.18, 0.22, 9.99], [13.55, 6.71, 3.22], [5.67, 0.94, 4.66], [5.16, 12.75, 7.04], [1.04, 6.28, 7.49], [6.03, 2.71, 7.7], [2.13, 1.04, 13.26], [8.22, 3.75, 13.93], [7.48, 12.89, 6.83], [12.2, 11.01, 6.27], [3.19, 11.91, 3.78], [11.49, 3.81, 2.09], [1.57, 12.11, 6.99], [0.67, 3.82, 1.42], [1.92, 8.81, 5.6], [12.24, 8.61, 6.2], [6.51, 8.74, 2.27], [2.16, 9.61, 9.5], [10.12, 9.72, 9.1], [3.98, 12.82, 11.59], [13.29, 0.59, 11.73], [4.52, 2.87, 1.75], [12.39, 5.79, 5.01], [4.43, 13.5, 1.26], [5.01, 6.26, 6.4], [7.54, 5.92, 8.81], [8.94, 7.21, 5.89], [3.96, 4.85, 9.42], [10.41, 13.46, 8.84], [14.32, 5.24, 14.05], [9.11, 2.86, 9.85], [2.86, 10.06, 0.73], [12.83, 7.6, 9.98], [10.0, 6.8, 2.18], [11.98, 4.38, 8.17], [0.26, 13.93, 6.29], [9.08, 2.36, 5.92], [13.96, 12.11, 13.45], [7.19, 11.79, 0.5], [6.65, 6.48, 11.89], [13.64, 11.67, 9.81], [5.86, 9.93, 9.19], [8.52, 1.33, 2.52], [0.86, 8.08, 12.53], [9.57, 0.55, 13.01], [0.55, 4.24, 10.68], [4.37, 9.04, 12.37], [12.28, 2.04, 3.43], [12.69, 8.63, 0.5], [0.58, 2.93, 6.93], [7.86, 10.15, 12.05], [9.29, 10.46, 3.28], [6.2, 9.41, 5.63], [3.52, 6.11, 14.26], [2.63, 5.7, 3.69]]}}, "density": {"method": "The volume that VASP's r²SCAN+rVV10 gave after the learned potential's quench.", "known_error": "It was about 4% under the measured density in 32 chalcogenide glasses and films.", "g_per_cm3": 4.19}, "thermal_conductivity": {"method": "Calculated by the harmonic theory of Allen and Feldman, in r²SCAN+rVV10 without spin, by our plane-wave PAW DFT code. That relaxed the cell's atoms again at its volume, to 0.003 eV/Å, and found its force constants by perturbation theory, at 300 eV and Γ. They were interpolated to 4×4×4 wavevectors, with the long-ranged forces of the Born charges. A mode's diffusivity sums its couplings to the others by the heat flux, and we gave that sum's delta function a Gaussian's standard deviation of 0.4 meV, which is four spacings of the lower half of the modes. The modes have Bose–Einstein statistics, and the structure is frozen at every temperature. Anharmonicity, the long free paths of sound waves, any electrons' heat and a film's interfaces are left out.", "known_error": "It usually reads low, and it failed its check on changes. For about 35 chalcogenide glasses and films at room temperature, it gave a median of about 0.75 of the measured value, and 0.6 to 1.15 for eight in ten. Most bulk selenides read about 0.7, as did Ge₂Sb₂Te₅, the best-measured film, while one laboratory's films and two Te-rich glasses mostly read high. It followed the changes among bulk Ge–Ga–Se glasses, but among like tellurides it did worse than assuming none. Other temperatures are unchecked, and many such glasses soften or crystallise below 600 K.", "at_300_k_w_per_m_k": 0.158, "along_x_y_and_z_at_300_k_w_per_m_k": [0.136, 0.184, 0.154], "by_temperature_w_per_m_k": {"100 K": 0.141, "150 K": 0.151, "200 K": 0.155, "250 K": 0.157, "300 K": 0.158, "400 K": 0.159, "500 K": 0.16, "600 K": 0.16}}, "dielectric_response": {"method": "Perturbation theory in r²SCAN+rVV10 by our DFT code, on one shifted k-point, with the ions' part from the harmonic modes at Γ. One soft mode can dominate that part in a cell.", "known_error": "These weren't checked against measurements, and defect levels in a quenched cell's gap can inflate them. In 99 chalcogenide cells the electronic constant was a median 6% above that of a method in VASP, and the static one 9%.", "electronic_dielectric_constant": 7.11, "static_dielectric_constant": 10.1, "mean_born_charges_e": {"As": 1.76, "Ge": 2.56, "S": -1.46, "Se": -1.06}}, "run_times": ["r²SCAN+rVV10 relaxation, perturbation theory with a field and Allen–Feldman sums in our DFT code (100 atoms): 1,030 s on 16 vCPUs (AMD EPYC)."]}